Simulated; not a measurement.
{"formula": "CuCo2O4", "space_group": "Imma", "property": "phonon spectrum", "method": {"name": "harmonic phonons by finite displacements in r²SCAN+U", "program": "The DFT code for the forces and phonopy 4.13 for the interpolation, with our own scripts for the force constants and sums", "known_error": "In our tests on crystals that r²SCAN makes magnetic metals, the highest optical frequency at Γ, without any longitudinal shift, was typically 4% from the measured one and at worst 19% (12 crystals), but it gave a stable ferromagnet (hcp Co) a large imaginary mode in two programs."}, "notes": ["The force constants are from frozen waves at 5 distinct wavevectors, on a superlattice that is at least 11 Å across.", "The electrons are smeared by 0.15 eV, which weakens any anomaly that comes from the Fermi surface.", "The sums over the modes are given whether or not the crystal survives to each temperature, and leave out anharmonicity, thermal expansion, the electrons' part and the spins' part.", "The k-points can move a metal's low modes far: in our tests a denser mesh raised one by half in one metal, and made a large imaginary one real in another.", "An instability that the Fermi surface causes between the calculated wavevectors could be missed, as could a weak one to a uniform strain.", "The Debye temperature is that of a Debye spectrum with the same mean frequency, and can lie far from the usual one, which rests on the sound waves.", "The dispersion's lines are in the reciprocal axes of the conventional cell, and run from Γ up to the wave that doubles the primitive cell. A point with * is interpolated, which is least sure for the lowest branches, and can make a real mode imaginary.", "Wavevectors q are in the reciprocal axes of the conventional cell.", "The remaining notes are on the crystal's structure and ground state.", "r²SCAN binds monovalent Cu in oxides too weakly against divalent Cu and the metal, by about 0.1 eV for each Cu atom in our test against measurement. So it makes Cu₂O unstable against CuO and Cu, though the real one is stable.", "r²SCAN+U can choose the wrong magnetic order, or give one to a crystal that really has none."], "caution": "Some of these results are doubtful; see the notes after them.", "values": {"has_imaginary_modes": false, "highest_frequency_cm-1": 669, "optical_frequencies_at_gamma_cm-1": [190, 191, 192, 193, 195, 196, 208, 209, 214, 283, 315, 343, 348, 354, 356, 360, 395, 410, 424, 462, 468, 491, 492, 495, 506, 509, 511, 512, 515, 533, 536, 571, 591, 602, 621, 623, 628, 651, 665], "frequencies_at_zone_boundary_cm-1": {"q = (0, 1/2, 1/2)": [99, 100, 138, 139, 189, 201, 206, 211, 213, 228, 253, 260, 261, 264, 294, 336, 348, 371, 407, 410, 434, 444, 447, 453, 470, 480, 498, 504, 507, 512, 522, 524, 532, 542, 579, 592, 594, 605, 606, 633, 660, 666], "q = (1/2, 0, 1/2)": [104, 106, 142, 144, 180, 187, 194, 206, 220, 233, 238, 276, 278, 286, 298, 309, 330, 372, 378, 406, 421, 423, 447, 479, 480, 488, 496, 498, 501, 512, 520, 527, 545, 563, 587, 596, 597, 601, 617, 637, 654, 654], "q = (0, 0, 1)": [136, 136, 143, 154, 185, 200, 201, 208, 222, 242, 244, 257, 280, 281, 286, 291, 319, 393, 407, 410, 444, 458, 461, 461, 463, 478, 483, 485, 491, 523, 533, 542, 543, 555, 566, 586, 597, 611, 612, 616, 640, 652], "q = (1/2, 1/2, 0)": [140, 140, 149, 149, 193, 193, 201, 201, 241, 241, 249, 249, 273, 273, 296, 296, 341, 341, 401, 401, 446, 446, 461, 461, 476, 476, 493, 493, 508, 508, 531, 531, 557, 557, 575, 575, 609, 609, 614, 614, 648, 648]}, "dispersion_cm-1": {"(ζ, 0, 0)": {"ζ = 0": [0, 0, 0, 190, 191, 192, 193, 195, 196, 208, 209, 214, 283, 315, 343, 348, 354, 356, 360, 395, 410, 424, 462, 468, 491, 492, 495, 506, 509, 511, 512, 515, 533, 536, 571, 591, 602, 621, 623, 628, 651, 665], "ζ = 1/2*": [93, 124, 154, 157, 182, 191, 197, 204, 207, 219, 223, 282, 286, 297, 303, 316, 317, 357, 384, 390, 423, 437, 447, 482, 483, 487, 492, 496, 496, 516, 522, 532, 547, 571, 588, 593, 596, 603, 616, 627, 651, 656], "ζ = 1": [136, 136, 143, 154, 185, 200, 201, 208, 222, 242, 244, 257, 280, 281, 286, 291, 319, 393, 407, 410, 444, 458, 461, 461, 463, 478, 483, 485, 491, 523, 533, 542, 543, 555, 566, 586, 597, 611, 612, 616, 640, 652]}, "(0, ζ, 0)": {"ζ = 0": [0, 0, 0, 190, 191, 192, 193, 195, 196, 208, 209, 214, 283, 315, 343, 348, 354, 356, 360, 395, 410, 424, 462, 468, 491, 492, 495, 506, 509, 511, 512, 515, 533, 536, 571, 591, 602, 621, 623, 628, 651, 665], "ζ = 1/2*": [93, 122, 151, 165, 179, 190, 203, 212, 214, 220, 236, 244, 246, 316, 319, 321, 321, 377, 407, 417, 419, 432, 463, 468, 470, 482, 485, 501, 504, 519, 525, 527, 532, 540, 581, 589, 595, 603, 610, 639, 648, 667], "ζ = 1": [136, 136, 143, 154, 185, 200, 201, 208, 222, 242, 244, 257, 280, 281, 286, 291, 319, 393, 407, 410, 444, 458, 461, 461, 463, 478, 483, 485, 491, 523, 533, 542, 543, 555, 566, 586, 597, 611, 612, 616, 640, 652]}, "(0, 0, ζ)": {"ζ = 0": [0, 0, 0, 190, 191, 192, 193, 195, 196, 208, 209, 214, 283, 315, 343, 348, 354, 356, 360, 395, 410, 424, 462, 468, 491, 492, 495, 506, 509, 511, 512, 515, 533, 536, 571, 591, 602, 621, 623, 628, 651, 665], "ζ = 1/2*": [76, 78, 132, 167, 174, 189, 197, 207, 213, 214, 214, 233, 289, 299, 319, 325, 347, 376, 380, 404, 419, 434, 454, 472, 487, 488, 491, 492, 501, 515, 522, 529, 535, 542, 569, 597, 598, 613, 622, 623, 646, 660], "ζ = 1": [136, 136, 143, 154, 185, 200, 201, 208, 222, 242, 244, 257, 280, 281, 286, 291, 319, 393, 407, 410, 444, 458, 461, 461, 463, 478, 483, 485, 491, 523, 533, 542, 543, 555, 566, 586, 597, 611, 612, 616, 640, 652]}}, "density_of_states": {"bin_width_cm-1": 40, "percent_of_modes": [0, 1, 2, 5, 8, 9, 5, 6, 5, 4, 6, 8, 13, 9, 7, 7, 5]}, "mean_frequency_cm-1": 398, "mean_frequency_by_element_cm-1": {"Cu": 265, "Co": 283, "O": 489}, "debye_temperature_of_the_mean_frequency_K": 764, "widest_gap_cm-1": 0, "zero_point_energy_meV_per_atom": 74.1, "vibrational_free_energy_meV_per_atom": {"50 K": 74, "100 K": 73, "200 K": 67, "298 K": 55, "600 K": -18, "1000 K": -169}, "vibrational_entropy_J_per_K_mol_atoms": {"50 K": 0.5, "100 K": 2.6, "200 K": 9.0, "298 K": 15.4, "600 K": 30.0, "1000 K": 42.0}, "isochoric_heat_capacity_J_per_K_mol_atoms": {"50 K": 1.4, "100 K": 5.5, "200 K": 13.5, "298 K": 18.2, "600 K": 22.9, "1000 K": 24.2}, "isochoric_specific_heat_at_298_K_J_per_g_K": 0.518, "mean_on_site_force_constant_N_per_m": {"Cu": 308, "Co": 344, "O": 241}, "rms_displacement_along_one_axis_at_298_K_Å": {"Cu": 0.059, "Co": 0.06, "O": 0.067}, "rms_displacement_along_one_axis_at_0_K_Å": {"Cu": 0.035, "Co": 0.036, "O": 0.05}, "rms_displacement_by_axis_at_298_K_Å": {"Cu": {"a": 0.06, "b": 0.058, "c": 0.058}, "Co": {"a": 0.059, "b": 0.061, "c": 0.059}, "O": {"a": 0.066, "b": 0.068, "c": 0.067}}}, "measured": ["Measured on Co2CuO4 (alloy, Fd-3m): highest zone-centre phonon 681 cm⁻¹ (Raman at room temperature)."], "structure": {"cell": {"a": 5.742, "b": 5.798, "c": 8.225}, "sites": [["Cu", "4a", 0, 0, 0], ["Co", "4c", 0.25, 0.25, 0.25], ["Co", "4e", 0, 0.25, 0.6247], ["O", "8h", 0, 0.0304, 0.2421], ["O", "8i", 0.2317, 0.25, 0.0186]], "relaxed_in": "r²SCAN+U (U = 2.3 eV on Co)", "starting_structure": "a calculated one from the Materials Project"}, "ground_state": {"method": "r²SCAN+U", "program": "dft", "energy_above_hull_meV_per_atom": 37, "magnetic_order": "ferromagnetic"}, "notes_on_the_results": {"notes": ["The zone's boundary is listed only where a wave doubles the cell. The softest mode there has 51% of its kinetic energy on Co, 27% on O and 23% on Cu, and moves the atoms mostly along a. Cu moves furthest.", "The spectrum has no gap wider than 6 cm⁻¹.", "It's calculated as a metal, without LO–TO splitting, so if the real crystal has a gap, the top of each band of modes may be too low.", "The forces are those of its calculated ferromagnetic order at 0 K.", "The remaining notes are on the crystal's structure and ground state.", "One compound that might be among its lowest competing phases, Cu₅Co₁₉O₃₂ (structure by analogy, space group R3m, with 56 atoms in its primitive cell), went uncalculated, so the energy above the hull may be too low.", "Another structure of this formula, one from the Materials Project in space group I4_1/amd, lies 18 meV per atom below the crystal.", "The crystal comes out as a metal with its U, which suits insulators: a U favours moments, and an order of charges or orbitals that would open a gap can be missed."]}, "run_times": {"this_property": ["r²SCAN+U single point, 66 runs (spin-polarised): from 13 s (14 atoms, 384 k-points) to 30 min (28 atoms, 192 k-points) on 16 vCPUs, summing to 8.4 h.", "phonopy, phonon spectrum and thermal properties from given force constants (14 atoms): 2 s on 4 vCPUs (AMD EPYC).", "phonopy, phonon density of states from given force constants (14 atoms): 2 s on 4 vCPUs (AMD EPYC).", "phonopy, phonon dispersion from given force constants (14 atoms): 2 s on 4 vCPUs (AMD EPYC).", "Together these used 134 vCPU-hours."]}}